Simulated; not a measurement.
{"formula": "Na2PaTaN4", "space_group": "P2/m", "property": "electric field gradients and quadrupole couplings", "method": {"name": "r²SCAN", "program": "dft", "known_error": "In our tests on 74 crystals, 83 quadrupole couplings of various elements lay typically 10% from the measured ones, and within 25% four times in five, though small ones can be far off."}, "notes": ["The gradients are for atoms at rest. Vzz is the tensor's principal value of largest size. A coupling is the size of eQVzz/h, for the isotope's tabulated quadrupole moment Q (Stone, IAEA, INDC(NDS)-0833, 2021). A site's number counts its element's sites in the structure's order. The gradients are calculated with harder PAW data than usual, which can change the gradients at elements other than Pa by about a tenth.", "Spin–orbit coupling is left out, which can move the gradients at and beside Pa and Ta. In our tests it moved some heavy elements' by next to nothing, and Bi's in Bi₂Se₃ by over half.", "The remaining notes are on the crystal's structure and ground state.", "Few compounds of Pa have been made, so a missing competing phase is likelier than usual.", "With spin–orbit coupling a gap in r²SCAN is usually too narrow, so it needn't be nearer the real one than the gap without."], "structure": {"cell": {"a": 5.794, "b": 3.334, "c": 5.962, "beta": 108.57}, "sites": [["Na", "1a", 0, 0, 0], ["Na", "1e", 0.5, 0.5, 0], ["Pa", "1f", 0, 0.5, 0.5], ["Ta", "1g", 0.5, 0, 0.5], ["N", "2m", 0.2533, 0, 0.6914], ["N", "2n", 0.2834, 0.5, 0.3116]], "relaxed_in": "r²SCAN", "starting_structure": "a calculated one from the Alexandria database"}, "values": {"sites": {"Na1": {"Vzz_1e21_V_per_m2": -0.66, "asymmetry": 0.27, "isotope": "23Na", "quadrupole_coupling_size_MHz": 1.65, "highest_NQR_line_MHz": 0.836}, "Na2": {"Vzz_1e21_V_per_m2": -0.96, "asymmetry": 0.21, "isotope": "23Na", "quadrupole_coupling_size_MHz": 2.42, "highest_NQR_line_MHz": 1.22}, "Pa": {"Vzz_1e21_V_per_m2": 64.0, "asymmetry": 0.53, "Vzz_axis": "at 57° to its shortest bond (to N)"}, "Ta": {"Vzz_1e21_V_per_m2": -23.3, "asymmetry": 0.72, "isotope": "181Ta", "quadrupole_coupling_size_MHz": 1786, "highest_NQR_line_MHz": 362}, "N1": {"Vzz_1e21_V_per_m2": 2.01, "asymmetry": 0.65, "isotope": "14N", "quadrupole_coupling_size_MHz": 0.995, "highest_NQR_line_MHz": 0.908}, "N2": {"Vzz_1e21_V_per_m2": -1.64, "asymmetry": 0.01, "isotope": "14N", "quadrupole_coupling_size_MHz": 0.809, "highest_NQR_line_MHz": 0.608}}}, "ground_state": {"method": "r²SCAN", "program": "dft", "energy_above_hull_meV_per_atom": 53, "magnetic_order": "none"}, "notes_on_the_results": {"notes": ["The remaining notes are on the crystal's structure and ground state.", "At its size, the gap in r²SCAN is typically 20 to 40% too narrow, by our tests, and can be under half the real one."]}, "run_times": {"this_property": ["r²SCAN single point with electric field gradients (8 atoms, 336 k-points, 800 eV cutoff): 2.1 min on 4 vCPUs (Intel Xeon)."]}}